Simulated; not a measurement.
{"material": "amorphous Zr₀.₇Ta₀.₃O₂.₁₅ on 4H-SiC", "family": "amorphous insulators on GaN and silicon carbide", "design": {"channel": "4H-SiC", "host": "Zr", "guest": "Ta", "share": 0.3, "nitrogen": 0}, "what": "one cell of amorphous Zr₀.₇Ta₀.₃O₂.₁₅", "formula": "Ta10Zr23O71", "method": "Quenched from the melt with the learned potential PET-MAD, which also gave the vibrations, and relaxed with its cell in r²SCAN (our DFT code). The gap with vibrations is from one snapshot, so its difference from the gap at rest is noisy. A gap is at Γ. It passes over one filled level for every 20 anions, and up to as many empty ones that are spread over fewer than ten atoms. The optical permittivity is from r²SCAN in VASP.", "check_against_measurements": {"summary": "Barriers for holes were compared with 18 photoemission values from three groups, mostly of simple oxides on GaN. A change of insulator within one group's values was 0.63 eV off, against 1.03 eV for predicting no change, but among the metal oxides alone it was hardly better than predicting no change. Barriers for electrons failed the same check (1.6 eV off, no better than no change), and oxynitrides, the interface's own dipole and the other properties are unchecked.", "properties": {"barrier for holes": {"bar": "missed, with an error in a change of 0.63 eV, where 0.5 was allowed and predicting no change gives 1.03", "least_change_taken_as_resolved": "0.65 eV"}}, "failed": {"barrier for electrons": "an error in a change of 1.63 eV, against a bar of 0.50 and 1.60 for predicting no change"}}, "known_limit": "Against 12 measured cases on GaN and SiC, ten of this method's conduction edges were within about 0.8 eV, as often high as low. MgO's was about 3 eV too low, and that of an oxide of Al and Ti 1.5 eV too high. So a change in the barrier for electrons between insulators was no better than predicting none.", "caveats": ["By our own rule, a cell is partly crystallised if its cations' strongest Bragg peak is over half a perfect crystal's. Glassy ones have 0.15 to 0.4 of it, and some lie between.", "The hybrid's gaps of these glasses can miss those of real films by about 2 eV either way. Silica's is 9.9 eV against a measured 8.9 (Afanas'ev and Stesmans, 2000), and MgO's barriers on GaN are 2.3 eV for holes and 0.1 for electrons, against a measured 1.2 and 2.8 (Supardan and colleagues, 2019)."], "quench_ps": 14.1, "partly_crystallised": false, "density_g_cm3": 5.651, "optical_permittivity_zz": 4.033, "gap_ev": {"r2scan": 3.864, "hse06": 4.936, "dielectric_dependent_pbe0": 5.687, "dielectric_dependent_pbe0_with_vibrations": 5.64}, "cations": {"Ta": {"anions_around": 5.5, "median_bond_angstrom": 1.962}, "Zr": {"anions_around": 6.565, "median_bond_angstrom": 2.137}}, "largest_force_left_ev_angstrom": 0.036, "structure_from_learned_potential": {"lattice_angstrom": [[11.371, 0.0, 0.0], [0.0, 11.371, 0.0], [0.0, 0.0, 11.371]], "sites_fractional": [["Ta", 0.4003, 0.4327, 0.8472], ["Ta", 0.5266, 0.3662, 0.3773], ["O", 0.5884, 0.9143, 0.5272], ["O", 0.2305, 0.3259, 0.1494], ["O", 0.9969, 0.5534, 0.9482], ["O", 0.1439, 0.5587, 0.1218], ["O", 0.8406, 0.0312, 0.0105], ["Zr", 0.1184, 0.7207, 0.0246], ["O", 0.2975, 0.6581, 0.9924], ["O", 0.2339, 0.1115, 0.3211], ["Ta", 0.1676, 0.9354, 0.8375], ["O", 0.189, 0.7093, 0.4669], ["O", 0.7456, 0.6348, 0.9351], ["Zr", 0.4611, 0.918, 0.364], ["Ta", 0.1761, 0.8646, 0.511], ["Zr", 0.8993, 0.9648, 0.4413], ["O", 0.8716, 0.8199, 0.5237], ["O", 0.9596, 0.6431, 0.3387], ["O", 0.0297, 0.2335, 0.7687], ["O", 0.3772, 0.3231, 0.4128], ["O", 0.4831, 0.0763, 0.9251], ["Ta", 0.8335, 0.508, 0.9732], ["Zr", 0.8742, 0.7355, 0.1969], ["O", 0.6603, 0.1571, 0.0455], ["Zr", 0.3953, 0.0944, 0.7631], ["O", 0.0005, 0.0639, 0.5566], ["O", 0.2514, 0.4151, 0.9474], ["Zr", 0.5992, 0.0941, 0.5457], ["O", 0.0993, 0.4571, 0.3357], ["O", 0.8053, 0.1672, 0.8189], ["O", 0.9547, 0.272, 0.361], ["O", 0.6658, 0.8709, 0.8139], ["O", 0.4657, 0.4496, 0.9943], ["O", 0.4391, 0.8335, 0.9683], ["Zr", 0.1649, 0.6205, 0.3073], ["O", 0.701, 0.6395, 0.6185], ["Zr", 0.3386, 0.5325, 0.0993], ["Zr", 0.0841, 0.4087, 0.0206], ["O", 0.5099, 0.6536, 0.1], ["O", 0.3495, 0.9031, 0.2258], ["O", 0.7638, 0.1535, 0.2457], ["O", 0.3124, 0.083, 0.1007], ["Zr", 0.1188, 0.2501, 0.2762], ["Zr", 0.1771, 0.9728, 0.1966], ["O", 0.8031, 0.4653, 0.778], ["O", 0.0763, 0.9245, 0.3917], ["O", 0.2415, 0.0887, 0.8739], ["Zr", 0.3622, 0.7345, 0.8217], ["O", 0.4318, 0.7636, 0.6525], ["O", 0.1616, 0.9118, 0.0147], ["O", 0.4441, 0.1748, 0.6074], ["O", 0.7805, 0.0935, 0.4934], ["O", 0.105, 0.2268, 0.9868], ["Zr", 0.9609, 0.134, 0.934], ["O", 0.0594, 0.1022, 0.1842], ["Zr", 0.8308, 0.6501, 0.4789], ["Zr", 0.8097, 0.2776, 0.4527], ["O", 0.6264, 0.2515, 0.443], ["O", 0.7574, 0.372, 0.2906], ["O", 0.8397, 0.4742, 0.4756], ["Zr", 0.9257, 0.4562, 0.2885], ["O", 0.9192, 0.3431, 0.9211], ["O", 0.7341, 0.6731, 0.3437], ["Zr", 0.6126, 0.756, 0.9674], ["O", 0.5508, 0.4368, 0.7622], ["O", 0.3151, 0.9477, 0.4813], ["O", 0.5865, 0.069, 0.7256], ["O", 0.5378, 0.6807, 0.8256], ["O", 0.9491, 0.7715, 0.0514], ["Ta", 0.6854, 0.2789, 0.1574], ["Zr", 0.3192, 0.1584, 0.474], ["Zr", 0.6645, 0.0471, 0.8855], ["O", 0.3315, 0.9208, 0.7757], ["O", 0.1706, 0.7655, 0.851], ["O", 0.3724, 0.2666, 0.8318], ["O", 0.017, 0.0068, 0.8343], ["O", 0.4784, 0.0883, 0.4088], ["O", 0.8493, 0.9104, 0.2737], ["O", 0.2313, 0.1226, 0.6411], ["O", 0.3323, 0.5593, 0.772], ["O", 0.5559, 0.507, 0.2873], ["O", 0.1561, 0.258, 0.4763], ["Zr", 0.74, 0.0042, 0.1587], ["Ta", 0.5876, 0.6609, 0.2469], ["Ta", 0.6637, 0.47, 0.6547], ["Zr", 0.2783, 0.219, 0.9958], ["O", 0.7252, 0.3961, 0.0439], ["O", 0.8609, 0.5566, 0.1415], ["O", 0.5691, 0.9694, 0.2253], ["O", 0.1334, 0.7773, 0.2033], ["O", 0.1297, 0.886, 0.6633], ["O", 0.3267, 0.5823, 0.2657], ["Zr", 0.5951, 0.7881, 0.6694], ["Ta", 0.8689, 0.3077, 0.7527], ["O", 0.7275, 0.3123, 0.6373], ["O", 0.9891, 0.3529, 0.1568], ["Ta", 0.0802, 0.19, 0.6087], ["O", 0.5344, 0.2916, 0.2187], ["Zr", 0.4515, 0.9689, 0.0782], ["O", 0.7028, 0.7547, 0.1437], ["O", 0.5044, 0.7461, 0.3534], ["O", 0.5731, 0.459, 0.5187], ["O", 0.6331, 0.9318, 0.0227], ["O", 0.9376, 0.3002, 0.5943]]}, "structure_after_r2scan": {"lattice_angstrom": [[11.658, -0.418, 0.144], [-0.418, 11.072, -0.061], [0.144, -0.061, 11.5]], "sites_fractional": [["Ta", 0.4156, 0.4609, 0.8496], ["Ta", 0.5287, 0.3625, 0.3908], ["O", 0.582, 0.9163, 0.4958], ["O", 0.2341, 0.3431, 0.1501], ["O", 0.9929, 0.5662, 0.9431], ["O", 0.1238, 0.563, 0.1246], ["O", 0.8325, 0.0515, 0.0056], ["Zr", 0.116, 0.7264, 0.0277], ["O", 0.2878, 0.6718, 0.0058], ["O", 0.2448, 0.12, 0.313], ["Ta", 0.1678, 0.937, 0.8346], ["O", 0.1687, 0.7033, 0.4735], ["O", 0.7339, 0.6208, 0.9388], ["Zr", 0.4571, 0.9223, 0.3543], ["Ta", 0.1609, 0.8627, 0.5147], ["Zr", 0.887, 0.9686, 0.4413], ["O", 0.824, 0.8311, 0.5322], ["O", 0.9448, 0.6412, 0.3345], ["O", 0.029, 0.2405, 0.7609], ["O", 0.3805, 0.323, 0.4355], ["O", 0.5194, 0.0681, 0.888], ["Ta", 0.8318, 0.5036, 0.9635], ["Zr", 0.8624, 0.7301, 0.1981], ["O", 0.6213, 0.136, 0.0758], ["Zr", 0.3966, 0.0997, 0.7743], ["O", 0.9885, 0.0634, 0.5649], ["O", 0.2429, 0.4376, 0.939], ["Zr", 0.602, 0.093, 0.5383], ["O", 0.0917, 0.4599, 0.331], ["O", 0.8144, 0.1566, 0.8082], ["O", 0.9524, 0.2751, 0.3531], ["O", 0.6834, 0.8388, 0.8227], ["O", 0.4293, 0.413, 0.0155], ["O", 0.4525, 0.8407, 0.9648], ["Zr", 0.1577, 0.6307, 0.3059], ["O", 0.7052, 0.6447, 0.6269], ["Zr", 0.3267, 0.5335, 0.103], ["Zr", 0.0811, 0.4189, 0.002], ["O", 0.4977, 0.6471, 0.1167], ["O", 0.3634, 0.9216, 0.207], ["O", 0.7706, 0.1559, 0.236], ["O", 0.339, 0.1019, 0.0775], ["Zr", 0.1229, 0.2551, 0.2748], ["Zr", 0.1996, 0.9838, 0.1778], ["O", 0.8092, 0.4636, 0.7797], ["O", 0.0514, 0.9101, 0.4132], ["O", 0.2451, 0.0971, 0.8682], ["Zr", 0.3583, 0.736, 0.8371], ["O", 0.4816, 0.7663, 0.7004], ["O", 0.1682, 0.9188, 0.0089], ["O", 0.4531, 0.1487, 0.6164], ["O", 0.7819, 0.101, 0.4837], ["O", 0.1129, 0.2356, 0.9766], ["Zr", 0.9673, 0.1436, 0.9252], ["O", 0.0758, 0.1031, 0.1828], ["Zr", 0.822, 0.6528, 0.4758], ["Zr", 0.8147, 0.2872, 0.4541], ["O", 0.636, 0.2542, 0.4441], ["O", 0.7651, 0.3802, 0.293], ["O", 0.8124, 0.4774, 0.5142], ["Zr", 0.9335, 0.4468, 0.2594], ["O", 0.9228, 0.3441, 0.9128], ["O", 0.7214, 0.673, 0.349], ["Zr", 0.6063, 0.7373, 0.9781], ["O", 0.5602, 0.4427, 0.7635], ["O", 0.3019, 0.9427, 0.4672], ["O", 0.6421, 0.0136, 0.6927], ["O", 0.4909, 0.6203, 0.8945], ["O", 0.9548, 0.7826, 0.068], ["Ta", 0.682, 0.2713, 0.163], ["Zr", 0.3164, 0.1509, 0.4713], ["Zr", 0.6859, 0.0195, 0.8681], ["O", 0.3283, 0.9196, 0.773], ["O", 0.1702, 0.7616, 0.8542], ["O", 0.3817, 0.2812, 0.8328], ["O", 0.0215, 0.0036, 0.8428], ["O", 0.4737, 0.0963, 0.4045], ["O", 0.8428, 0.9095, 0.2745], ["O", 0.2228, 0.126, 0.6307], ["O", 0.3287, 0.5609, 0.7646], ["O", 0.5421, 0.5081, 0.3043], ["O", 0.1524, 0.2524, 0.4638], ["Zr", 0.7433, 0.9975, 0.1566], ["Ta", 0.5754, 0.6652, 0.2591], ["Ta", 0.6761, 0.4699, 0.652], ["Zr", 0.2876, 0.249, 0.9945], ["O", 0.731, 0.3758, 0.0378], ["O", 0.8594, 0.5525, 0.1298], ["O", 0.5794, 0.955, 0.2261], ["O", 0.1487, 0.7937, 0.2055], ["O", 0.1228, 0.8825, 0.6689], ["O", 0.3099, 0.5868, 0.2675], ["Zr", 0.6296, 0.8214, 0.6515], ["Ta", 0.8705, 0.3062, 0.7433], ["O", 0.7286, 0.2989, 0.6447], ["O", 0.9939, 0.3411, 0.1398], ["Ta", 0.0795, 0.1943, 0.6032], ["O", 0.5405, 0.2904, 0.2347], ["Zr", 0.4774, 0.9898, 0.0713], ["O", 0.6969, 0.7462, 0.1443], ["O", 0.4841, 0.7436, 0.3595], ["O", 0.575, 0.4556, 0.5289], ["O", 0.6445, 0.9217, 0.019], ["O", 0.9429, 0.3067, 0.5883]]}, "run_times": ["r²SCAN and HSE06 on the channel's crystal in our DFT code (8 atoms): 8 s on 16 vCPUs (Intel Xeon).", "melt, quench and vibrations of the glass with PET-MAD, 6 runs (104 atoms): 2,234 to 3,612 s each on 4 vCPUs (AMD EPYC).", "r²SCAN relaxation of the glass in our DFT code, 6 runs (104 atoms): 154 to 640 s each on 16 vCPUs (AMD EPYC, Intel Xeon).", "levels of the glass in our DFT code, once with HSE06 and twice with dielectric-dependent PBE0, 6 runs (104 atoms): 223 to 588 s each on 16 vCPUs (AMD EPYC, Intel Xeon).", "melt and quench of the insulator on the channel with PET-MAD, 10 runs (265 atoms): 1,071 to 1,588 s each on 16 vCPUs (AMD EPYC, Intel Xeon).", "r²SCAN relaxation of the stack in our DFT code, 10 runs (361 atoms): 168 to 583 s each on 16 vCPUs (Intel Xeon)."]}